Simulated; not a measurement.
{"formula": "Tl2BaSn2S4", "space_group": "C2/m", "property": "orbital make-up of the electronic states", "method": {"name": "r²SCAN+rVV10, with Löwdin's projections of the states", "program": "our DFT code", "known_error": "In our tests on 61 crystals, our DFT code and VASP agreed within 0.05 eV on a centre and 1 point on a share nine times in ten, but another choice of orbitals often changes a share by 10 to 60% of itself, and typically moves a centre by 0.1 eV, or by 0.3 for an early metal's d and 0.7 for a metal's p."}, "notes": ["Our DFT code projects the states on free atoms' orbitals, made orthogonal by Löwdin's method, and our own script averages over energy, so counts and shares are approximate.", "A shell's centre is the mean energy of the middle 80% of its filled states, over all its element's atoms, and its marks are the means around their 10% and 90% points. Its count includes its share of the bonds, so a formally empty shell has one too.", "Energies are from the valence-band top, and states are counted down to −17 eV. A shell may have gaps between its marks, so its centre is a mean and needn't be a level. Weight in a distant band can pull a mark far out, and the centre too.", "The shares of the highest filled and the lowest empty state are means over any states that are degenerate with them. Those within 0.3 eV can differ, since a flatter band nearby can outweigh that state.", "The rest of the states lies in shells that aren't named, such as most elements' outer s, or in no orbital, as between the atoms. Most metals' empty p shells aren't projected on, so their neighbours' counts and shares take in part of that weight.", "The empty d shell of Ba is projected on for the shares, and not for the counts.", "The d shell of Ba is wide enough to take in part of the neighbours' states, so its weight in the filled states can be too high.", "These states are calculated without spin–orbit coupling, which would split Ba 5p, Sn 5p and Tl 6p.", "The remaining notes are on the crystal's structure and ground state.", "Without spin–orbit coupling, a narrow gap in r²SCAN+rVV10 of a compound of Sb, Te, Hg or Tl can be too wide as well as too narrow.", "With spin–orbit coupling a gap in r²SCAN+rVV10 is usually too narrow, so it needn't be nearer the real one than the gap without."], "structure": {"cell": {"a": 18.396, "b": 4.046, "c": 7.98, "beta": 117.49}, "sites": [["Tl", "4i", 0.1047, 0, 0.579], ["Ba", "2a", 0, 0, 0], ["Sn", "4i", 0.2923, 0, 0.899], ["S", "4i", 0.1861, 0, 0.2751], ["S", "4i", 0.4306, 0, 0.1906]], "relaxed_in": "r²SCAN+rVV10", "starting_structure": "a calculated one from the Alexandria database"}, "values": {"filled_shells": {"Tl 6s": {"electrons_per_atom": 1.8, "centre_eV": -5.48, "lower_mark_eV": -7.4, "upper_mark_eV": -2.0}, "Tl 6p": {"electrons_per_atom": 1.1, "centre_eV": null, "lower_mark_eV": null, "upper_mark_eV": -1.4}, "Ba 5p": {"electrons_per_atom": 6.0, "centre_eV": -13.3, "lower_mark_eV": -14.3, "upper_mark_eV": -12.2}, "Sn 5s": {"electrons_per_atom": 1.5, "centre_eV": -6.85, "lower_mark_eV": -11.6, "upper_mark_eV": -1.4}, "Sn 5p": {"electrons_per_atom": 2.0, "centre_eV": null, "lower_mark_eV": null, "upper_mark_eV": -1.7}, "S 3p": {"electrons_per_atom": 4.8, "centre_eV": -2.95, "lower_mark_eV": -5.7, "upper_mark_eV": -1.6}}, "shares_within_0.3_eV_of_the_valence_band_top_percent": {"S 3p": 44, "Sn 5s": 21, "Sn 5p": 9, "Tl 6p": 8, "Tl 6s": 8, "Ba 5d": 3, "the rest": 6}, "shares_within_0.3_eV_of_the_conduction_band_bottom_percent": {"Tl 6p": 51, "Sn 5p": 18, "S 3p": 10, "Sn 5s": 6, "Ba 5d": 4, "Tl 6s": 2, "the rest": 9}, "shares_of_the_highest_filled_state_percent": {"S 3p": 46, "Sn 5s": 23, "Tl 6s": 10, "Sn 5p": 8, "Tl 6p": 5, "Ba 5d": 3, "the rest": 5}, "shares_of_the_lowest_empty_state_percent": {"Tl 6p": 60, "Sn 5p": 16, "Sn 5s": 7, "S 3p": 7, "Tl 6s": 2, "the rest": 8}}, "ground_state": {"method": "r²SCAN+rVV10", "program": "our DFT code", "energy_above_hull_meV_per_atom": 76, "magnetic_order": "none"}, "notes_on_the_results": {"notes": ["Part of Tl 6p lies far down, among the s bands, which pull its lower mark down to −12.8 eV, and can pull its centre too, which comes out at −4.55 eV, so neither is given as a value.", "Part of Sn 5p lies far down, among the s bands, which pull its lower mark down to −12.7 eV, and can pull its centre too, which comes out at −4.71 eV, so neither is given as a value.", "The highest energy at which Ba 5p holds most of the states is −13.15 eV, with no empty range between that and the next filled states."]}, "run_times": {"this_property": ["Our DFT code, r²SCAN+rVV10 single point with density of states, 2 runs (9 atoms, 256 k-points, 1,568-point k-mesh for the density of states): 61 to 71 s each on 16 vCPUs (Intel Xeon).", "Of these, the runs added for the analysis of the shells (methods run: r²SCAN+rVV10) used 19 vCPU-minutes.", "Of these, the runs added for the analysis of the band edges (methods run: r²SCAN+rVV10) used 16 vCPU-minutes.", "A calculation may also rest on runs that weren't added for it."]}}